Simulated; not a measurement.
{"material": "amorphous B₀.₇Al₀.₃O₁.₅ on 4H-SiC", "family": "amorphous insulators on GaN and silicon carbide", "design": {"channel": "4H-SiC", "host": "B", "guest": "Al", "share": 0.3, "nitrogen": 0}, "what": "one periodic stack of amorphous B₀.₇Al₀.₃O₁.₅ and 4H-SiC(0001), with two interfaces", "formula": "Al15B35C120H24O87Si120", "method": "Quenched from the melt with the learned potential PET-MAD, and partly relaxed in r²SCAN with the channel's inner planes held. The barriers use this stack's line-up, HSE06 edges for the channel, and dielectric-dependent PBE0 edges for the vibrating glass. The channel is two mirrored halves, whose backs are capped with hydrogen and face each other across a gap.", "check_against_measurements": {"summary": "Barriers for holes were compared with 18 photoemission values from three groups, mostly of simple oxides on GaN. A change of insulator within one group's values was 0.63 eV off, against 1.03 eV for predicting no change, but among the metal oxides alone it was hardly better than predicting no change. Barriers for electrons failed the same check (1.6 eV off, no better than no change), and oxynitrides, the interface's own dipole and the other properties are unchecked.", "properties": {"barrier for holes": {"bar": "missed, with an error in a change of 0.63 eV, where 0.5 was allowed and predicting no change gives 1.03", "least_change_taken_as_resolved": "0.65 eV"}}, "failed": {"barrier for electrons": "an error in a change of 1.63 eV, against a bar of 0.50 and 1.60 for predicting no change"}}, "known_limit": "Against 12 measured cases on GaN and SiC, ten of this method's conduction edges were within about 0.8 eV, as often high as low. MgO's was about 3 eV too low, and that of an oxide of Al and Ti 1.5 eV too high. So a change in the barrier for electrons between insulators was no better than predicting none.", "caveats": ["By our own rule, a cell is partly crystallised if its cations' strongest Bragg peak is over half a perfect crystal's. Glassy ones have 0.15 to 0.4 of it, and some lie between.", "The hybrid's gaps of these glasses can miss those of real films by about 2 eV either way. Silica's is 9.9 eV against a measured 8.9 (Afanas'ev and Stesmans, 2000), and MgO's barriers on GaN are 2.3 eV for holes and 0.1 for electrons, against a measured 1.2 and 2.8 (Supardan and colleagues, 2019)."], "quench_ps": 13.8, "partly_crystallised": false, "strongest_bragg_peak_of_the_cations": 0.191, "barriers_ev": {"electrons": 1.72, "holes": 4.389}, "r2scan_gap_at_one_k_point_ev": 1.977, "largest_force_left_ev_angstrom": 0.1, "structure_from_learned_potential": {"lattice_angstrom": [[9.228, 5.328, 0.0], [-9.228, 5.328, 0.0], [0.0, 0.0, 47.589]], "sites_fractional": [["Si", 0.9908, 0.4955, 0.5768], ["Si", 0.1653, 0.8358, 0.5753], ["Si", 0.0069, 0.0011, 0.575], ["Si", 0.1697, 0.3436, 0.5743], ["Si", 0.3319, 0.6714, 0.5787], ["Si", 0.3419, 0.1751, 0.5751], ["Si", 0.4996, 0.4966, 0.5747], ["Si", 0.6677, 0.8295, 0.5752], ["Si", 0.4975, 0.9988, 0.5784], ["Si", 0.6649, 0.3362, 0.5741], ["Si", 0.8284, 0.6688, 0.5749], ["Si", 0.8393, 0.1657, 0.5753], ["C", 0.1629, 0.666, 0.5644], ["C", 0.3333, 0.0015, 0.5631], ["C", 0.1704, 0.1722, 0.5632], ["C", 0.3378, 0.5083, 0.5626], ["C", 0.501, 0.8351, 0.5641], ["C", 0.502, 0.3347, 0.56], ["C", 0.6637, 0.6645, 0.5612], ["C", 0.8366, 0.9976, 0.5626], ["C", 0.6674, 0.1662, 0.5645], ["C", 0.8312, 0.5029, 0.5622], ["C", 0.9999, 0.8327, 0.5621], ["C", 0.9992, 0.3353, 0.5617], ["Si", 0.166, 0.6662, 0.5237], ["Si", 0.3336, 0.0002, 0.5232], ["Si", 0.1674, 0.1678, 0.5231], ["Si", 0.3347, 0.5026, 0.5231], ["Si", 0.4997, 0.8332, 0.5238], ["Si", 0.5003, 0.3336, 0.5218], ["Si", 0.6657, 0.6658, 0.5224], ["Si", 0.834, 0.9995, 0.5229], ["Si", 0.6663, 0.1659, 0.5236], ["Si", 0.833, 0.5007, 0.5228], ["Si", 0.0, 0.8329, 0.5226], ["Si", 0.9996, 0.3339, 0.5227], ["C", 0.1667, 0.5, 0.5098], ["C", 0.3333, 0.8333, 0.5098], ["C", 0.1667, 1.0, 0.5098], ["C", 0.3333, 0.3333, 0.5098], ["C", 0.5, 0.6667, 0.5098], ["C", 0.5, 0.1667, 0.5098], ["C", 0.6667, 0.5, 0.5098], ["C", 0.8333, 0.8333, 0.5098], ["C", 0.6667, 1.0, 0.5098], ["C", 0.8333, 0.3333, 0.5098], ["C", 0.0, 0.6667, 0.5098], ["C", 0.0, 0.1667, 0.5098], ["Si", 0.1667, 0.5, 0.47], ["Si", 0.3333, 0.8333, 0.47], ["Si", 0.1667, 1.0, 0.47], ["Si", 0.3333, 0.3333, 0.47], ["Si", 0.5, 0.6667, 0.47], ["Si", 0.5, 0.1667, 0.47], ["Si", 0.6667, 0.5, 0.47], ["Si", 0.8333, 0.8333, 0.47], ["Si", 0.6667, 1.0, 0.47], ["Si", 0.8333, 0.3333, 0.47], ["Si", 0.0, 0.6667, 0.47], ["Si", 0.0, 0.1667, 0.47], ["C", 0.1667, 0.6667, 0.4568], ["C", 0.3333, 0.0, 0.4568], ["C", 0.1667, 0.1667, 0.4568], ["C", 0.3333, 0.5, 0.4568], ["C", 0.5, 0.8333, 0.4568], ["C", 0.5, 0.3333, 0.4568], ["C", 0.6667, 0.6667, 0.4568], ["C", 0.8333, 0.0, 0.4568], ["C", 0.6667, 0.1667, 0.4568], ["C", 0.8333, 0.5, 0.4568], ["C", 0.0, 0.8333, 0.4568], ["C", 0.0, 0.3333, 0.4568], ["Si", 0.1667, 0.6667, 0.4171], ["Si", 0.3333, 0.0, 0.4171], ["Si", 0.1667, 0.1667, 0.4171], ["Si", 0.3333, 0.5, 0.4171], ["Si", 0.5, 0.8333, 0.4171], ["Si", 0.5, 0.3333, 0.4171], ["Si", 0.6667, 0.6667, 0.4171], ["Si", 0.8333, 0.0, 0.4171], ["Si", 0.6667, 0.1667, 0.4171], ["Si", 0.8333, 0.5, 0.4171], ["Si", 0.0, 0.8333, 0.4171], ["Si", 0.0, 0.3333, 0.4171], ["C", 1.0, 0.5, 0.404], ["C", 0.1667, 0.8333, 0.404], ["C", 0.0, 0.0, 0.404], ["C", 0.1667, 0.3333, 0.404], ["C", 0.3333, 0.6667, 0.404], ["C", 0.3333, 0.1667, 0.404], ["C", 0.5, 0.5, 0.404], ["C", 0.6667, 0.8333, 0.404], ["C", 0.5, 1.0, 0.404], ["C", 0.6667, 0.3333, 0.404], ["C", 0.8333, 0.6667, 0.404], ["C", 0.8333, 0.1667, 0.404], ["Si", 1.0, 0.5, 0.3642], ["Si", 0.1667, 0.8333, 0.3642], ["Si", 0.0, 0.0, 0.3642], ["Si", 0.1667, 0.3333, 0.3642], ["Si", 0.3333, 0.6667, 0.3642], ["Si", 0.3333, 0.1667, 0.3642], ["Si", 0.5, 0.5, 0.3642], ["Si", 0.6667, 0.8333, 0.3642], ["Si", 0.5, 1.0, 0.3642], ["Si", 0.6667, 0.3333, 0.3642], ["Si", 0.8333, 0.6667, 0.3642], ["Si", 0.8333, 0.1667, 0.3642], ["C", 0.1667, 0.6667, 0.351], ["C", 0.3333, 0.0, 0.351], ["C", 0.1667, 0.1667, 0.351], ["C", 0.3333, 0.5, 0.351], ["C", 0.5, 0.8333, 0.351], ["C", 0.5, 0.3333, 0.351], ["C", 0.6667, 0.6667, 0.351], ["C", 0.8333, 0.0, 0.351], ["C", 0.6667, 0.1667, 0.351], ["C", 0.8333, 0.5, 0.351], ["C", 0.0, 0.8333, 0.351], ["C", 0.0, 0.3333, 0.351], ["H", 0.1667, 0.6667, 0.3285], ["H", 0.3333, 0.0, 0.3285], ["H", 0.1667, 0.1667, 0.3285], ["H", 0.3333, 0.5, 0.3285], ["H", 0.5, 0.8333, 0.3285], ["H", 0.5, 0.3333, 0.3285], ["H", 0.6667, 0.6667, 0.3285], ["H", 0.8333, 0.0, 0.3285], ["H", 0.6667, 0.1667, 0.3285], ["H", 0.8333, 0.5, 0.3285], ["H", 0.0, 0.8333, 0.3285], ["H", 0.0, 0.3333, 0.3285], ["Si", 0.9995, 0.5037, 0.9988], ["Si", 0.1632, 0.8336, 0.9996], ["Si", 0.0042, 0.0076, 0.9998], ["Si", 0.1746, 0.3442, 0.9989], ["Si", 0.3383, 0.6778, 0.9991], ["Si", 0.3249, 0.1647, 0.9979], ["Si", 0.4953, 0.5013, 0.0003], ["Si", 0.6722, 0.8331, 0.9999], ["Si", 0.5041, 0.0078, 0.0008], ["Si", 0.6666, 0.3332, 0.0], ["Si", 0.8286, 0.6691, 0.9995], ["Si", 0.8303, 0.1686, 0.0], ["C", 0.1673, 0.6694, 0.0127], ["C", 0.3319, 0.0016, 0.0122], ["C", 0.1681, 0.1741, 0.0133], ["C", 0.3342, 0.5086, 0.0136], ["C", 0.5057, 0.84, 0.0125], ["C", 0.4965, 0.3321, 0.0114], ["C", 0.6631, 0.6646, 0.0142], ["C", 0.8357, 0.0038, 0.0126], ["C", 0.668, 0.1709, 0.0154], ["C", 0.8324, 0.5031, 0.0123], ["C", 0.9981, 0.8363, 0.0128], ["C", 0.0019, 0.336, 0.0114], ["Si", 0.1667, 0.6669, 0.0525], ["Si", 0.333, 0.0006, 0.0524], ["Si", 0.1671, 0.1683, 0.0527], ["Si", 0.3333, 0.5018, 0.0529], ["Si", 0.5012, 0.8343, 0.0526], ["Si", 0.499, 0.3325, 0.0521], ["Si", 0.6658, 0.666, 0.0531], ["Si", 0.8338, 0.0008, 0.0526], ["Si", 0.667, 0.1673, 0.0537], ["Si", 0.8332, 0.5005, 0.0524], ["Si", 0.9995, 0.8337, 0.0525], ["Si", 0.0005, 0.3338, 0.0521], ["C", 0.1667, 0.5, 0.066], ["C", 0.3333, 0.8333, 0.066], ["C", 0.1667, 1.0, 0.066], ["C", 0.3333, 0.3333, 0.066], ["C", 0.5, 0.6667, 0.066], ["C", 0.5, 0.1667, 0.066], ["C", 0.6667, 0.5, 0.066], ["C", 0.8333, 0.8333, 0.066], ["C", 0.6667, 1.0, 0.066], ["C", 0.8333, 0.3333, 0.066], ["C", 0.0, 0.6667, 0.066], ["C", 0.0, 0.1667, 0.066], ["Si", 0.1667, 0.5, 0.1058], ["Si", 0.3333, 0.8333, 0.1058], ["Si", 0.1667, 1.0, 0.1058], ["Si", 0.3333, 0.3333, 0.1058], ["Si", 0.5, 0.6667, 0.1058], ["Si", 0.5, 0.1667, 0.1058], ["Si", 0.6667, 0.5, 0.1058], ["Si", 0.8333, 0.8333, 0.1058], ["Si", 0.6667, 1.0, 0.1058], ["Si", 0.8333, 0.3333, 0.1058], ["Si", 0.0, 0.6667, 0.1058], ["Si", 0.0, 0.1667, 0.1058], ["C", 0.1667, 0.6667, 0.1191], ["C", 0.3333, 0.0, 0.1191], ["C", 0.1667, 0.1667, 0.1191], ["C", 0.3333, 0.5, 0.1191], ["C", 0.5, 0.8333, 0.1191], ["C", 0.5, 0.3333, 0.1191], ["C", 0.6667, 0.6667, 0.1191], ["C", 0.8333, 0.0, 0.1191], ["C", 0.6667, 0.1667, 0.1191], ["C", 0.8333, 0.5, 0.1191], ["C", 0.0, 0.8333, 0.1191], ["C", 0.0, 0.3333, 0.1191], ["Si", 0.1667, 0.6667, 0.1587], ["Si", 0.3333, 0.0, 0.1587], ["Si", 0.1667, 0.1667, 0.1587], ["Si", 0.3333, 0.5, 0.1587], ["Si", 0.5, 0.8333, 0.1587], ["Si", 0.5, 0.3333, 0.1587], ["Si", 0.6667, 0.6667, 0.1587], ["Si", 0.8333, 0.0, 0.1587], ["Si", 0.6667, 0.1667, 0.1587], ["Si", 0.8333, 0.5, 0.1587], ["Si", 0.0, 0.8333, 0.1587], ["Si", 0.0, 0.3333, 0.1587], ["C", 1.0, 0.5, 0.1718], ["C", 0.1667, 0.8333, 0.1718], ["C", 0.0, 0.0, 0.1718], ["C", 0.1667, 0.3333, 0.1718], ["C", 0.3333, 0.6667, 0.1718], ["C", 0.3333, 0.1667, 0.1718], ["C", 0.5, 0.5, 0.1718], ["C", 0.6667, 0.8333, 0.1718], ["C", 0.5, 1.0, 0.1718], ["C", 0.6667, 0.3333, 0.1718], ["C", 0.8333, 0.6667, 0.1718], ["C", 0.8333, 0.1667, 0.1718], ["Si", 1.0, 0.5, 0.2116], ["Si", 0.1667, 0.8333, 0.2116], ["Si", 0.0, 0.0, 0.2116], ["Si", 0.1667, 0.3333, 0.2116], ["Si", 0.3333, 0.6667, 0.2116], ["Si", 0.3333, 0.1667, 0.2116], ["Si", 0.5, 0.5, 0.2116], ["Si", 0.6667, 0.8333, 0.2116], ["Si", 0.5, 1.0, 0.2116], ["Si", 0.6667, 0.3333, 0.2116], ["Si", 0.8333, 0.6667, 0.2116], ["Si", 0.8333, 0.1667, 0.2116], ["C", 0.1667, 0.6667, 0.2249], ["C", 0.3333, 0.0, 0.2249], ["C", 0.1667, 0.1667, 0.2249], ["C", 0.3333, 0.5, 0.2249], ["C", 0.5, 0.8333, 0.2249], ["C", 0.5, 0.3333, 0.2249], ["C", 0.6667, 0.6667, 0.2249], ["C", 0.8333, 0.0, 0.2249], ["C", 0.6667, 0.1667, 0.2249], ["C", 0.8333, 0.5, 0.2249], ["C", 0.0, 0.8333, 0.2249], ["C", 0.0, 0.3333, 0.2249], ["H", 0.1667, 0.6667, 0.2474], ["H", 0.3333, 0.0, 0.2474], ["H", 0.1667, 0.1667, 0.2474], ["H", 0.3333, 0.5, 0.2474], ["H", 0.5, 0.8333, 0.2474], ["H", 0.5, 0.3333, 0.2474], ["H", 0.6667, 0.6667, 0.2474], ["H", 0.8333, 0.0, 0.2474], ["H", 0.6667, 0.1667, 0.2474], ["H", 0.8333, 0.5, 0.2474], ["H", 0.0, 0.8333, 0.2474], ["H", 0.0, 0.3333, 0.2474], ["O", 0.0109, 0.1734, 0.8112], ["O", 0.0149, 0.5277, 0.7666], ["Al", 0.616, 0.7852, 0.907], ["O", 0.9558, 0.0055, 0.6854], ["B", 0.4109, 0.714, 0.8607], ["Al", 0.7723, 0.8903, 0.6751], ["O", 0.5635, 0.4429, 0.8306], ["O", 0.1801, 0.3817, 0.6069], ["O", 0.1299, 0.4269, 0.8211], ["O", 0.1528, 0.8313, 0.9658], ["Al", 0.3271, 0.8416, 0.6311], ["B", 0.79, 0.3026, 0.8534], ["B", 0.9501, 0.5987, 0.6714], ["O", 0.6556, 0.9093, 0.6991], ["O", 0.4719, 0.4948, 0.9661], ["B", 0.8831, 0.5153, 0.7568], ["O", 0.9121, 0.3264, 0.8647], ["B", 0.9784, 0.5269, 0.9371], ["B", 0.559, 0.5133, 0.7773], ["B", 0.1616, 0.002, 0.7481], ["O", 0.9132, 0.0798, 0.7298], ["B", 0.044, 0.1067, 0.9045], ["O", 0.793, 0.1643, 0.9661], ["Al", 0.8031, 0.4077, 0.6329], ["Al", 0.5952, 0.2703, 0.7704], ["B", 0.8626, 0.9612, 0.8687], ["O", 0.1847, 0.4831, 0.8911], ["B", 0.9985, 0.0992, 0.7085], ["O", 0.65, 0.3469, 0.6091], ["O", 0.6843, 0.161, 0.846], ["O", 0.5476, 0.1231, 0.7488], ["O", 0.521, 0.0014, 0.8122], ["B", 0.1627, 0.7719, 0.9409], ["B", 0.7326, 0.7277, 0.9515], ["O", 0.9969, 0.507, 0.9654], ["O", 0.2763, 0.2835, 0.6539], ["O", 0.2954, 0.8184, 0.9292], ["O", 0.8226, 0.53, 0.6592], ["Al", 0.9094, 0.7495, 0.7193], ["O", 0.5019, 0.4673, 0.6084], ["O", 0.9978, 0.0228, 0.8801], ["O", 0.3517, 0.6991, 0.9651], ["O", 0.7653, 0.7671, 0.6514], ["B", 0.3983, 0.794, 0.9411], ["O", 0.9946, 0.3029, 0.7606], ["O", 0.4364, 0.4055, 0.6912], ["B", 0.6964, 0.1147, 0.6601], ["B", 0.4207, 0.3471, 0.6655], ["Al", 0.0856, 0.4673, 0.738], ["O", 0.3071, 0.8393, 0.6685], ["O", 0.0004, 0.403, 0.7055], ["O", 0.851, 0.9565, 0.8384], ["O", 0.0166, 0.2076, 0.6483], ["B", 0.3164, 0.5376, 0.901], ["Al", 0.2765, 0.393, 0.7018], ["O", 0.4147, 0.7166, 0.7018], ["B", 0.0118, 0.3035, 0.815], ["O", 0.9992, 0.7157, 0.6898], ["B", 0.501, 0.3382, 0.6193], ["O", 0.5204, 0.3449, 0.6489], ["O", 0.0023, 0.2029, 0.9096], ["O", 0.8179, 0.6851, 0.6091], ["Al", 0.6614, 0.806, 0.7812], ["O", 0.0247, 0.0251, 0.9656], ["O", 0.6681, 0.2999, 0.966], ["O", 0.3754, 0.9488, 0.7165], ["O", 0.79, 0.369, 0.7649], ["O", 0.6296, 0.8408, 0.7471], ["B", 0.4431, 0.4475, 0.821], ["O", 0.7631, 0.0322, 0.6527], ["O", 0.7981, 0.2496, 0.6486], ["O", 0.0537, 0.5581, 0.6652], ["O", 0.6962, 0.8183, 0.9668], ["O", 0.5743, 0.0705, 0.673], ["O", 0.5905, 0.2502, 0.81], ["O", 0.9521, 0.4723, 0.61], ["O", 0.3062, 0.0575, 0.7526], ["O", 0.7374, 0.8976, 0.8822], ["Al", 0.0, 0.3535, 0.8974], ["O", 0.7687, 0.7849, 0.7121], ["O", 0.8318, 0.9774, 0.7885], ["B", 0.345, 0.4548, 0.9516], ["O", 0.5334, 0.042, 0.9667], ["O", 0.8072, 0.6691, 0.9655], ["O", 0.6713, 0.6498, 0.7771], ["O", 0.21, 0.3723, 0.9644], ["O", 0.5231, 0.839, 0.9282], ["O", 0.1981, 0.4582, 0.6743], ["O", 0.3185, 0.6918, 0.6126], ["Al", 0.1817, 0.3708, 0.6414], ["B", 0.1164, 0.9466, 0.6247], ["B", 0.6382, 0.3743, 0.8297], ["O", 0.8951, 0.3132, 0.8043], ["B", 0.8758, 0.1606, 0.637], ["O", 0.5555, 0.4017, 0.7631], ["O", 0.0437, 0.6676, 0.9276], ["O", 0.3796, 0.2044, 0.6085], ["B", 0.4118, 0.0419, 0.7395], ["O", 0.1905, 0.6672, 0.7227], ["O", 0.6998, 0.7045, 0.9245], ["Al", 0.1119, 0.1198, 0.6646], ["O", 0.2873, 0.1477, 0.9639], ["O", 0.863, 0.6038, 0.7413], ["O", 0.3396, 0.4273, 0.8399], ["O", 0.5456, 0.7955, 0.8071], ["B", 0.8944, 0.0313, 0.8152], ["O", 0.4353, 0.4791, 0.7938], ["O", 0.3642, 0.5004, 0.9243], ["B", 0.0775, 0.4721, 0.6826], ["B", 0.6823, 0.8428, 0.7221], ["B", 0.1529, 0.0911, 0.9502], ["B", 0.666, 0.1691, 0.9636], ["B", 0.5199, 0.8797, 0.8239], ["O", 0.0929, 0.0557, 0.7626], ["O", 0.1708, 0.8591, 0.6121], ["O", 0.4936, 0.8533, 0.8523], ["B", 0.2554, 0.49, 0.8358], ["O", 0.8631, 0.1554, 0.6083], ["O", 0.2677, 0.5022, 0.7294], ["O", 0.1434, 0.2053, 0.7029], ["O", 0.1439, 0.095, 0.9218], ["O", 0.0356, 0.9905, 0.6092], ["B", 0.7519, 0.7517, 0.6236], ["O", 0.6809, 0.8113, 0.6091], ["O", 0.7529, 0.4077, 0.8461], ["B", 0.5973, 0.132, 0.8238], ["O", 0.4382, 0.6589, 0.8855], ["O", 0.1465, 0.9864, 0.6514], ["O", 0.0964, 0.8926, 0.7267], ["O", 0.9159, 0.415, 0.9198], ["Al", 0.1946, 0.8173, 0.7016], ["B", 0.3051, 0.6431, 0.7181], ["Al", 0.9698, 0.1173, 0.7651], ["O", 0.4748, 0.9833, 0.6124], ["B", 0.9198, 0.3617, 0.777], ["Al", 0.4799, 0.9047, 0.6918], ["O", 0.3008, 0.628, 0.8432]]}, "structure_after_r2scan": {"lattice_angstrom": [[9.228, 5.328, 0.0], [-9.228, 5.328, 0.0], [0.0, 0.0, 47.589]], "sites_fractional": [["Si", 0.9901, 0.4924, 0.577], ["Si", 0.1652, 0.833, 0.575], ["Si", 0.007, 0.9989, 0.5753], ["Si", 0.169, 0.3403, 0.5747], ["Si", 0.3313, 0.6681, 0.5788], ["Si", 0.3408, 0.1722, 0.5751], ["Si", 0.4993, 0.4941, 0.5749], ["Si", 0.6673, 0.827, 0.5753], ["Si", 0.4967, 0.996, 0.5787], ["Si", 0.6644, 0.3332, 0.5739], ["Si", 0.8284, 0.6664, 0.5747], ["Si", 0.8385, 0.1628, 0.5755], ["C", 0.1623, 0.6632, 0.5646], ["C", 0.333, 0.9993, 0.5633], ["C", 0.1698, 0.1699, 0.5634], ["C", 0.3369, 0.5053, 0.563], ["C", 0.5006, 0.8327, 0.5643], ["C", 0.5015, 0.3324, 0.5601], ["C", 0.6632, 0.6622, 0.5613], ["C", 0.8361, 0.9955, 0.5629], ["C", 0.6672, 0.1637, 0.5648], ["C", 0.831, 0.5006, 0.5624], ["C", 0.9998, 0.8308, 0.5622], ["C", 0.9987, 0.3324, 0.5621], ["Si", 0.1657, 0.6656, 0.5237], ["Si", 0.3336, 0.9999, 0.5232], ["Si", 0.1672, 0.1674, 0.5231], ["Si", 0.3347, 0.5022, 0.5232], ["Si", 0.4998, 0.8328, 0.5238], ["Si", 0.5003, 0.3334, 0.5218], ["Si", 0.6654, 0.6653, 0.5224], ["Si", 0.8341, 0.9991, 0.523], ["Si", 0.6662, 0.1654, 0.5236], ["Si", 0.8329, 0.5003, 0.5228], ["Si", 0.9999, 0.8326, 0.5226], ["Si", 0.9996, 0.3334, 0.5228], ["C", 0.1667, 0.5, 0.5098], ["C", 0.3333, 0.8333, 0.5098], ["C", 0.1667, 1.0, 0.5098], ["C", 0.3333, 0.3333, 0.5098], ["C", 0.5, 0.6667, 0.5098], ["C", 0.5, 0.1667, 0.5098], ["C", 0.6667, 0.5, 0.5098], ["C", 0.8333, 0.8333, 0.5098], ["C", 0.6667, 1.0, 0.5098], ["C", 0.8333, 0.3333, 0.5098], ["C", 0.0, 0.6667, 0.5098], ["C", 0.0, 0.1667, 0.5098], ["Si", 0.1667, 0.5, 0.47], ["Si", 0.3333, 0.8333, 0.47], ["Si", 0.1667, 1.0, 0.47], ["Si", 0.3333, 0.3333, 0.47], ["Si", 0.5, 0.6667, 0.47], ["Si", 0.5, 0.1667, 0.47], ["Si", 0.6667, 0.5, 0.47], ["Si", 0.8333, 0.8333, 0.47], ["Si", 0.6667, 1.0, 0.47], ["Si", 0.8333, 0.3333, 0.47], ["Si", 0.0, 0.6667, 0.47], ["Si", 0.0, 0.1667, 0.47], ["C", 0.1667, 0.6667, 0.4568], ["C", 0.3333, 0.0, 0.4568], ["C", 0.1667, 0.1667, 0.4568], ["C", 0.3333, 0.5, 0.4568], ["C", 0.5, 0.8333, 0.4568], ["C", 0.5, 0.3333, 0.4568], ["C", 0.6667, 0.6667, 0.4568], ["C", 0.8333, 0.0, 0.4568], ["C", 0.6667, 0.1667, 0.4568], ["C", 0.8333, 0.5, 0.4568], ["C", 0.0, 0.8333, 0.4568], ["C", 0.0, 0.3333, 0.4568], ["Si", 0.1667, 0.6667, 0.4171], ["Si", 0.3333, 0.0, 0.4171], ["Si", 0.1667, 0.1667, 0.4171], ["Si", 0.3333, 0.5, 0.4171], ["Si", 0.5, 0.8333, 0.4171], ["Si", 0.5, 0.3333, 0.4171], ["Si", 0.6667, 0.6667, 0.4171], ["Si", 0.8333, 0.0, 0.4171], ["Si", 0.6667, 0.1667, 0.4171], ["Si", 0.8333, 0.5, 0.4171], ["Si", 0.0, 0.8333, 0.4171], ["Si", 0.0, 0.3333, 0.4171], ["C", 1.0, 0.5, 0.404], ["C", 0.1667, 0.8333, 0.404], ["C", 0.0, 0.0, 0.404], ["C", 0.1667, 0.3333, 0.404], ["C", 0.3333, 0.6667, 0.404], ["C", 0.3333, 0.1667, 0.404], ["C", 0.5, 0.5, 0.404], ["C", 0.6667, 0.8333, 0.404], ["C", 0.5, 1.0, 0.404], ["C", 0.6667, 0.3333, 0.404], ["C", 0.8333, 0.6667, 0.404], ["C", 0.8333, 0.1667, 0.404], ["Si", 1.0, 0.5, 0.3642], ["Si", 0.1667, 0.8333, 0.3642], ["Si", 0.0, 0.0, 0.3642], ["Si", 0.1667, 0.3333, 0.3642], ["Si", 0.3333, 0.6667, 0.3642], ["Si", 0.3333, 0.1667, 0.3642], ["Si", 0.5, 0.5, 0.3642], ["Si", 0.6667, 0.8333, 0.3642], ["Si", 0.5, 1.0, 0.3642], ["Si", 0.6667, 0.3333, 0.3642], ["Si", 0.8333, 0.6667, 0.3642], ["Si", 0.8333, 0.1667, 0.3642], ["C", 0.1667, 0.6667, 0.351], ["C", 0.3333, 0.0, 0.351], ["C", 0.1667, 0.1667, 0.351], ["C", 0.3333, 0.5, 0.351], ["C", 0.5, 0.8333, 0.351], ["C", 0.5, 0.3333, 0.351], ["C", 0.6667, 0.6667, 0.351], ["C", 0.8333, 0.0, 0.351], ["C", 0.6667, 0.1667, 0.351], ["C", 0.8333, 0.5, 0.351], ["C", 0.0, 0.8333, 0.351], ["C", 0.0, 0.3333, 0.351], ["H", 0.1667, 0.6667, 0.3285], ["H", 0.3333, 0.0, 0.3285], ["H", 0.1667, 0.1667, 0.3285], ["H", 0.3333, 0.5, 0.3285], ["H", 0.5, 0.8333, 0.3285], ["H", 0.5, 0.3333, 0.3285], ["H", 0.6667, 0.6667, 0.3285], ["H", 0.8333, 0.0, 0.3285], ["H", 0.6667, 0.1667, 0.3285], ["H", 0.8333, 0.5, 0.3285], ["H", 0.0, 0.8333, 0.3285], ["H", 0.0, 0.3333, 0.3285], ["Si", 0.9991, 0.5001, 0.9992], ["Si", 0.1617, 0.8302, 0.9999], ["Si", 0.0033, 0.0044, 0.0003], ["Si", 0.1728, 0.34, 0.9997], ["Si", 0.3371, 0.6744, 0.9994], ["Si", 0.3248, 0.1614, 0.9986], ["Si", 0.4946, 0.4983, 0.0009], ["Si", 0.6715, 0.8304, 0.0001], ["Si", 0.5029, 0.0043, 0.001], ["Si", 0.6661, 0.331, 0.0001], ["Si", 0.8286, 0.6663, 0.0002], ["Si", 0.83, 0.1658, 0.0003], ["C", 0.1665, 0.6666, 0.0127], ["C", 0.3309, 0.9981, 0.0122], ["C", 0.1676, 0.1711, 0.0136], ["C", 0.3334, 0.506, 0.0138], ["C", 0.5049, 0.8371, 0.0125], ["C", 0.4963, 0.3298, 0.0115], ["C", 0.6625, 0.6622, 0.0143], ["C", 0.8348, 0.0012, 0.0126], ["C", 0.6672, 0.1683, 0.0154], ["C", 0.8324, 0.5005, 0.0124], ["C", 0.9978, 0.8339, 0.013], ["C", 0.0009, 0.3332, 0.0117], ["Si", 0.1666, 0.6664, 0.0525], ["Si", 0.3328, 0.9998, 0.0524], ["Si", 0.167, 0.1678, 0.0529], ["Si", 0.3332, 0.5014, 0.053], ["Si", 0.5011, 0.8339, 0.0526], ["Si", 0.499, 0.3321, 0.0523], ["Si", 0.6655, 0.6655, 0.0532], ["Si", 0.8336, 0.0003, 0.0526], ["Si", 0.6668, 0.1669, 0.0537], ["Si", 0.833, 0.5, 0.0525], ["Si", 0.9994, 0.8333, 0.0527], ["Si", 0.0003, 0.333, 0.0523], ["C", 0.1667, 0.5, 0.066], ["C", 0.3333, 0.8333, 0.066], ["C", 0.1667, 1.0, 0.066], ["C", 0.3333, 0.3333, 0.066], ["C", 0.5, 0.6667, 0.066], ["C", 0.5, 0.1667, 0.066], ["C", 0.6667, 0.5, 0.066], ["C", 0.8333, 0.8333, 0.066], ["C", 0.6667, 1.0, 0.066], ["C", 0.8333, 0.3333, 0.066], ["C", 0.0, 0.6667, 0.066], ["C", 0.0, 0.1667, 0.066], ["Si", 0.1667, 0.5, 0.1058], ["Si", 0.3333, 0.8333, 0.1058], ["Si", 0.1667, 1.0, 0.1058], ["Si", 0.3333, 0.3333, 0.1058], ["Si", 0.5, 0.6667, 0.1058], ["Si", 0.5, 0.1667, 0.1058], ["Si", 0.6667, 0.5, 0.1058], ["Si", 0.8333, 0.8333, 0.1058], ["Si", 0.6667, 1.0, 0.1058], ["Si", 0.8333, 0.3333, 0.1058], ["Si", 0.0, 0.6667, 0.1058], ["Si", 0.0, 0.1667, 0.1058], ["C", 0.1667, 0.6667, 0.1191], ["C", 0.3333, 0.0, 0.1191], ["C", 0.1667, 0.1667, 0.1191], ["C", 0.3333, 0.5, 0.1191], ["C", 0.5, 0.8333, 0.1191], ["C", 0.5, 0.3333, 0.1191], ["C", 0.6667, 0.6667, 0.1191], ["C", 0.8333, 0.0, 0.1191], ["C", 0.6667, 0.1667, 0.1191], ["C", 0.8333, 0.5, 0.1191], ["C", 0.0, 0.8333, 0.1191], ["C", 0.0, 0.3333, 0.1191], ["Si", 0.1667, 0.6667, 0.1587], ["Si", 0.3333, 0.0, 0.1587], ["Si", 0.1667, 0.1667, 0.1587], ["Si", 0.3333, 0.5, 0.1587], ["Si", 0.5, 0.8333, 0.1587], ["Si", 0.5, 0.3333, 0.1587], ["Si", 0.6667, 0.6667, 0.1587], ["Si", 0.8333, 0.0, 0.1587], ["Si", 0.6667, 0.1667, 0.1587], ["Si", 0.8333, 0.5, 0.1587], ["Si", 0.0, 0.8333, 0.1587], ["Si", 0.0, 0.3333, 0.1587], ["C", 1.0, 0.5, 0.1718], ["C", 0.1667, 0.8333, 0.1718], ["C", 0.0, 0.0, 0.1718], ["C", 0.1667, 0.3333, 0.1718], ["C", 0.3333, 0.6667, 0.1718], ["C", 0.3333, 0.1667, 0.1718], ["C", 0.5, 0.5, 0.1718], ["C", 0.6667, 0.8333, 0.1718], ["C", 0.5, 1.0, 0.1718], ["C", 0.6667, 0.3333, 0.1718], ["C", 0.8333, 0.6667, 0.1718], ["C", 0.8333, 0.1667, 0.1718], ["Si", 1.0, 0.5, 0.2116], ["Si", 0.1667, 0.8333, 0.2116], ["Si", 0.0, 0.0, 0.2116], ["Si", 0.1667, 0.3333, 0.2116], ["Si", 0.3333, 0.6667, 0.2116], ["Si", 0.3333, 0.1667, 0.2116], ["Si", 0.5, 0.5, 0.2116], ["Si", 0.6667, 0.8333, 0.2116], ["Si", 0.5, 1.0, 0.2116], ["Si", 0.6667, 0.3333, 0.2116], ["Si", 0.8333, 0.6667, 0.2116], ["Si", 0.8333, 0.1667, 0.2116], ["C", 0.1667, 0.6667, 0.2249], ["C", 0.3333, 0.0, 0.2249], ["C", 0.1667, 0.1667, 0.2249], ["C", 0.3333, 0.5, 0.2249], ["C", 0.5, 0.8333, 0.2249], ["C", 0.5, 0.3333, 0.2249], ["C", 0.6667, 0.6667, 0.2249], ["C", 0.8333, 0.0, 0.2249], ["C", 0.6667, 0.1667, 0.2249], ["C", 0.8333, 0.5, 0.2249], ["C", 0.0, 0.8333, 0.2249], ["C", 0.0, 0.3333, 0.2249], ["H", 0.1667, 0.6667, 0.2474], ["H", 0.3333, 0.0, 0.2474], ["H", 0.1667, 0.1667, 0.2474], ["H", 0.3333, 0.5, 0.2474], ["H", 0.5, 0.8333, 0.2474], ["H", 0.5, 0.3333, 0.2474], ["H", 0.6667, 0.6667, 0.2474], ["H", 0.8333, 0.0, 0.2474], ["H", 0.6667, 0.1667, 0.2474], ["H", 0.8333, 0.5, 0.2474], ["H", 0.0, 0.8333, 0.2474], ["H", 0.0, 0.3333, 0.2474], ["O", 0.9994, 0.1505, 0.8205], ["O", 0.0113, 0.5021, 0.7687], ["Al", 0.6112, 0.7698, 0.9077], ["O", 0.9521, 0.9918, 0.6846], ["B", 0.413, 0.6924, 0.8604], ["Al", 0.769, 0.8784, 0.6744], ["O", 0.5498, 0.4091, 0.8352], ["O", 0.1787, 0.3741, 0.6076], ["O", 0.1161, 0.406, 0.8251], ["O", 0.1444, 0.8216, 0.9659], ["Al", 0.3263, 0.835, 0.6311], ["B", 0.7804, 0.2697, 0.8558], ["B", 0.945, 0.5788, 0.6721], ["O", 0.6535, 0.8884, 0.6997], ["O", 0.4696, 0.4892, 0.9665], ["B", 0.8806, 0.4897, 0.7582], ["O", 0.9051, 0.2927, 0.8657], ["B", 0.9871, 0.5154, 0.9372], ["B", 0.5621, 0.4972, 0.781], ["B", 0.1561, 0.9797, 0.7487], ["O", 0.908, 0.0632, 0.7289], ["B", 0.0415, 0.0758, 0.905], ["O", 0.7916, 0.1601, 0.9664], ["Al", 0.7999, 0.3985, 0.6325], ["Al", 0.5933, 0.2489, 0.773], ["B", 0.8577, 0.9274, 0.8694], ["O", 0.1876, 0.4481, 0.8876], ["B", 0.9952, 0.0829, 0.7079], ["O", 0.648, 0.3415, 0.6092], ["O", 0.6754, 0.1294, 0.8475], ["O", 0.5416, 0.1017, 0.7511], ["O", 0.5104, 0.9787, 0.813], ["B", 0.1601, 0.7651, 0.9412], ["B", 0.7307, 0.7203, 0.9523], ["O", 0.9974, 0.4977, 0.9656], ["O", 0.2735, 0.275, 0.6545], ["O", 0.2951, 0.817, 0.9301], ["O", 0.8185, 0.5166, 0.6596], ["Al", 0.906, 0.7245, 0.7205], ["O", 0.5019, 0.4639, 0.6088], ["O", 0.9921, 0.987, 0.8811], ["O", 0.3497, 0.693, 0.9651], ["O", 0.7544, 0.7505, 0.6515], ["B", 0.3947, 0.7859, 0.9412], ["O", 0.9923, 0.278, 0.763], ["O", 0.4338, 0.3886, 0.6922], ["B", 0.6921, 0.103, 0.6608], ["B", 0.4187, 0.3364, 0.6659], ["Al", 0.083, 0.4439, 0.7401], ["O", 0.3059, 0.8231, 0.6694], ["O", 0.9976, 0.3804, 0.7076], ["O", 0.847, 0.9118, 0.839], ["O", 0.013, 0.2009, 0.6492], ["B", 0.3158, 0.5132, 0.9], ["Al", 0.2733, 0.375, 0.7027], ["O", 0.4128, 0.7, 0.704], ["B", 0.9985, 0.2782, 0.8202], ["O", 0.997, 0.6949, 0.6909], ["B", 0.4994, 0.3337, 0.6192], ["O", 0.5188, 0.338, 0.6491], ["O", 0.0002, 0.1732, 0.9095], ["O", 0.8175, 0.6801, 0.6092], ["Al", 0.668, 0.7918, 0.7826], ["O", 0.0247, 0.0198, 0.9661], ["O", 0.6667, 0.2956, 0.9662], ["O", 0.3723, 0.9286, 0.7182], ["O", 0.787, 0.3438, 0.7665], ["O", 0.6397, 0.8275, 0.7483], ["B", 0.4348, 0.42, 0.8244], ["O", 0.7606, 0.0227, 0.6532], ["O", 0.7913, 0.2386, 0.6491], ["O", 0.0434, 0.5315, 0.6668], ["O", 0.6951, 0.813, 0.9668], ["O", 0.5731, 0.0558, 0.6751], ["O", 0.5865, 0.2278, 0.8125], ["O", 0.9506, 0.4659, 0.6103], ["O", 0.2997, 0.0343, 0.7543], ["O", 0.7321, 0.8768, 0.8824], ["Al", 0.0041, 0.3267, 0.8976], ["O", 0.7711, 0.7667, 0.7132], ["O", 0.8374, 0.9661, 0.7904], ["B", 0.3418, 0.4451, 0.9524], ["O", 0.5325, 0.0373, 0.9668], ["O", 0.8066, 0.6643, 0.9661], ["O", 0.6751, 0.6335, 0.78], ["O", 0.2077, 0.3645, 0.965], ["O", 0.5173, 0.827, 0.9275], ["O", 0.1961, 0.4437, 0.6761], ["O", 0.3181, 0.6858, 0.613], ["Al", 0.1797, 0.3636, 0.642], ["B", 0.1167, 0.9397, 0.6246], ["B", 0.6283, 0.3451, 0.8336], ["O", 0.8864, 0.2868, 0.8063], ["B", 0.8722, 0.1538, 0.6373], ["O", 0.5565, 0.3831, 0.7672], ["O", 0.0461, 0.6554, 0.9274], ["O", 0.3778, 0.2004, 0.6087], ["B", 0.407, 0.0204, 0.7412], ["O", 0.1861, 0.6461, 0.7243], ["O", 0.6946, 0.6905, 0.9253], ["Al", 0.1085, 0.1085, 0.6637], ["O", 0.2868, 0.1406, 0.9644], ["O", 0.8618, 0.5789, 0.7426], ["O", 0.3224, 0.3902, 0.8416], ["O", 0.5472, 0.781, 0.8071], ["B", 0.8931, 0.0072, 0.8185], ["O", 0.4405, 0.4658, 0.7977], ["O", 0.3579, 0.4854, 0.9246], ["B", 0.0713, 0.4498, 0.6844], ["B", 0.6855, 0.8246, 0.7228], ["B", 0.1526, 0.0776, 0.9509], ["B", 0.6648, 0.165, 0.9637], ["B", 0.5157, 0.8593, 0.8243], ["O", 0.0849, 0.0332, 0.7626], ["O", 0.1697, 0.8524, 0.6122], ["O", 0.4915, 0.8331, 0.8526], ["B", 0.2452, 0.4616, 0.8383], ["O", 0.8602, 0.1498, 0.6088], ["O", 0.2657, 0.4823, 0.7311], ["O", 0.1407, 0.1873, 0.7033], ["O", 0.142, 0.067, 0.9223], ["O", 0.0374, 0.988, 0.6098], ["B", 0.7475, 0.7423, 0.6233], ["O", 0.68, 0.8067, 0.6093], ["O", 0.7399, 0.3738, 0.8505], ["B", 0.5901, 0.1067, 0.8253], ["O", 0.4374, 0.6387, 0.8855], ["O", 0.1467, 0.9763, 0.6517], ["O", 0.0924, 0.8693, 0.7279], ["O", 0.9346, 0.4027, 0.9197], ["Al", 0.1923, 0.797, 0.7026], ["B", 0.3013, 0.6234, 0.7198], ["Al", 0.9601, 0.0914, 0.7641], ["O", 0.473, 0.9784, 0.6129], ["B", 0.9164, 0.3361, 0.7793], ["Al", 0.4774, 0.8867, 0.6928], ["O", 0.3088, 0.6064, 0.8422]]}, "definitions": "The barrier for holes is the channel's valence edge less the insulator's, and that for electrons is the insulator's conduction edge less the channel's. By our own rule, the glass's valence edge passes over one filled level for every 20 anions, which in oxides usually puts it 0.2 to 0.7 eV under the highest, and with nitrogen can put it further. Its conduction edge passes over up to as many empty levels that are spread over fewer than ten atoms.", "run_times": ["r²SCAN and HSE06 on the channel's crystal (8 atoms): 8 s on 16 vCPUs (Intel Xeon).", "melt, quench and vibrations of the glass with PET-MAD, 6 runs (125 atoms): 2,327 to 3,425 s each on 4 vCPUs (AMD EPYC).", "r²SCAN relaxation of the glass in the DFT code, 6 runs (125 atoms): 206 to 721 s each on 16 vCPUs (AMD EPYC, Intel Xeon).", "levels of the glass in the DFT code, once with HSE06 and twice with dielectric-dependent PBE0, 6 runs (125 atoms): 221 to 334 s each on 16 vCPUs (AMD EPYC).", "melt and quench of the insulator on the channel with PET-MAD, 10 runs (305 atoms): 788 to 6,338 s each on 16 vCPUs (AMD EPYC, Intel Xeon).", "r²SCAN relaxation of the stack in the DFT code, 10 runs (401 atoms): 216 to 737 s each on 16 vCPUs (AMD EPYC, Intel Xeon)."]}